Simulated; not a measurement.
{"material": "amorphous Hf₉₄Zr₆ oxynitride with 45% N", "family": "amorphous high-κ oxides", "design": {"base": "Hf", "second": "Zr", "second_percent": 6, "third": null, "third_percent": 0, "fourth": null, "fourth_percent": 0, "nitrogen": 45}, "nominal_atomic_percent": {"Hf": 35.71, "N": 27.91, "O": 34.11, "Zr": 2.28}, "method": "The learned potential PET-MAD-S 1.6 cooled 6 melts of about 100 atoms (starting temperature 4200 to 4500 K) at 93 to 99 K/ps, with its pressure corrected to DFT's, to 45% of their starting temperature, and then to 300 K in a few ps. r²SCAN+rVV10 then relaxed each glass's atoms and volume at 0 K. Springs kept the hot anions from pairing. So fast a quench leaves more disorder than a real glass has, and the composition may really crystallise or unmix. VASP then calculated the cells in r²SCAN+rVV10 at one k-point, without spin. A cell counts as relaxed if no force is over 0.15 eV/Å. A learned potential proposes how the ions follow a strain or a field, and directions in which it slides are pinned. That can leave one cell's modulus a fifth too high. The moduli are Voigt's averages, an upper bound. Neighbours are counted within 1.32 times the cation's usual distance to its three nearest anions, and their means are over the cations. The mean bond length averages each kind of bond's median. The formation energy is from the elements' crystals and molecules, whose runs had their own cutoff and k-meshes, with no correction. The electrons' responses are plain r²SCAN's. The spectrum is of independent electrons on a finer mesh, with the empty bands raised by HSE06's shift. Tauc's line is fitted where α is 30,000 to 200,000 per cm, and no gap is given where it ends well below the cells' lowest transitions. The index is at 633 nm, from ε∞ in a finite field, with that spectrum's dispersion.", "check_against_measurements": {"summary": "Against measurements on dense films and bulk glasses of oxides and oxynitrides, this method's mean error, and its root-mean-square error in a change, were: density 1% low and 5% (45 cases); Young's modulus 18% low and 21% (29 cases); index 1% high and 3% (34 cases); dielectric constant κ 3% low and 37% (76 cases); Tauc gap 13% low and 23% (31 cases, and 1 with no value). Over amorphous materials of all sorts, they were 1% high and 2% for 50 bond lengths, and 1% high and 13% for 53 coordination numbers. No formation energy or thermal conductivity was compared.", "properties": {"density": {"bar": "met", "least_change_taken_as_resolved": "12%"}, "Young's modulus": {"bar": "missed, with an error in a change of 21% (23% among films), against a bar of 11% and 64% for predicting no change", "least_change_taken_as_resolved": "26%"}, "refractive index": {"bar": "missed, with an error in a change of 4.1% among films, against a bar of 3.5% and 19% for predicting no change", "least_change_taken_as_resolved": "7%"}, "dielectric constant κ": {"bar": "missed, with an error in a change of 37% (45% among films), against a bar of 15% and 90% for predicting no change", "least_change_taken_as_resolved": "57%"}, "Tauc gap": {"bar": "missed, with an error in a change of 23%, against a bar of 9% and 39% for predicting no change", "least_change_taken_as_resolved": "26%"}, "mean bond length": {"bar": "missed, with an error in a change of 2.7% among films, against a bar of 2% and 22% for predicting no change", "least_change_taken_as_resolved": "4%"}, "mean coordination number": {"bar": "missed, with an error in a change of 13% (15% among films), against a bar of 10% and 69% for predicting no change", "least_change_taken_as_resolved": "17%"}}}, "density_g_per_cm3": {"mean": 9.716, "standard_error": 0.029, "cells": 6}, "youngs_modulus_gpa": {"mean": 163.168, "standard_error": 9.336, "cells": 5}, "refractive_index": {"mean": 2.451, "standard_error": 0.006, "cells": 4}, "static_dielectric_constant": {"mean": 25.205, "standard_error": 0.837, "cells": 4}, "tauc_gap_ev": {"mean": 3.333, "standard_error": 0.064, "cells": 4}, "mean_coordination": {"mean": 5.93, "standard_error": 0.039, "cells": 6}, "mean_bond_length_angstrom": {"mean": 2.132, "standard_error": 0.003, "cells": 6}, "formation_energy_ev_per_atom": {"mean": -2.775, "standard_error": 0.01, "cells": 6}, "reuss_lower_bound_on_youngs_modulus_gpa": 144.22, "neighbours": {"Hf": {"N": {"number": 2.893, "median_distance_angstrom": 2.144}, "O": {"number": 3.037, "median_distance_angstrom": 2.12}}, "N": {"Hf": {"number": 3.685, "median_distance_angstrom": 2.144}, "Zr": {"number": 0.208, "median_distance_angstrom": 2.125}}, "O": {"Hf": {"number": 3.186, "median_distance_angstrom": 2.12}, "Zr": {"number": 0.235, "median_distance_angstrom": 2.144}}, "Zr": {"N": {"number": 2.5, "median_distance_angstrom": 2.125}, "O": {"number": 3.429, "median_distance_angstrom": 2.144}}}, "spectrum": {"note": "Near and below the gap it includes the defect states that so fast a quench leaves.", "photon_energy_ev": [2.3, 2.8, 3.3, 3.8, 4.3, 4.8, 5.3, 5.8, 6.3], "epsilon_2": [0.0, 0.0, 0.01, 0.535, 1.915, 3.229, 4.527, 5.405, 5.918]}, "notes_on_the_results": {"remarks": ["Cell 6 gave no elastic constants. They came out unstable, which this method's noise can cause.", "HSE06's highest filled and lowest empty levels at Γ, which may be a defect's, lie 3.60, 3.28, 3.72, 3.47 eV apart in the cells. It puts the six levels on each side of the gap 0.80 eV further apart, on average, than r²SCAN does.", "Tauc's line is fitted to the cells' mean r²SCAN spectrum of independent electrons, raised by that much, where α is 30,000 to 200,000 cm⁻¹. α first reaches 10,000 cm⁻¹ at 3.60 eV and 100,000 cm⁻¹ at 4.15 eV.", "The cells' own indices are 2.449, 2.461, 2.459, 2.434, and those cells' mean density is 9.710 g/cm³."]}, "run_times": ["melt and quench on the learned potential PET-MAD-S 1.6 (with VASP's single points, to correct its pressure), 6 runs (100 atoms): 7,684 to 10,825 s each on 4 vCPUs (AMD EPYC).", "r²SCAN+rVV10 relaxation in VASP, 6 runs (100 atoms): 591 to 1,983 s each on 16 vCPUs (AMD EPYC, Intel Xeon).", "r²SCAN response to a field in VASP, 4 runs (100 atoms): 1,349 to 2,918 s each on 16 vCPUs (AMD EPYC, Intel Xeon).", "r²SCAN+rVV10 force constants in VASP, 4 runs (100 atoms): 606 to 1,204 s each on 16 vCPUs (Intel Xeon).", "r²SCAN+rVV10 elastic constants in VASP, 5 runs (100 atoms): 1,030 to 1,900 s each on 16 vCPUs (AMD EPYC, Intel Xeon).", "HSE06 levels in VASP, 4 runs (100 atoms): 208 to 482 s each on 16 vCPUs (AMD EPYC, Intel Xeon).", "r²SCAN optical spectrum in VASP, 4 runs (100 atoms): 585 to 1,104 s each on 16 vCPUs (AMD EPYC, Intel Xeon).", "r²SCAN+rVV10 elastic constants in VASP, with no result: 998 s on 16 vCPUs (Intel Xeon)."]}